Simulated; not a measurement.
{"formula": "Ca4PtO6", "space_group": "R-3c", "property": "infrared spectrum", "method": {"name": "r²SCAN, from the harmonic vibrations at Γ and the Born charges", "program": "dft", "known_error": "In our tests of r²SCAN on 200 measured infrared and Raman lines of 41 crystals, half of the frequencies were within 1.6% and nine in ten within 7%, soft ones worst, but no intensity was compared with a measurement."}, "notes": ["By symmetry, the optical modes are 4A1g + 10Eg, seen in Raman spectra alone; 6A2u + 11Eu, seen in infrared spectra alone; and 5A1u + 6A2g, seen in neither.", "The lines are at their harmonic, transverse frequencies. Stability away from Γ wasn't calculated. Intensities are areas, averaged over directions and for a mole of the formula as it's written. A relative one has the largest as 100, and is null where symmetry forbids the line. Brackets give the direction of the field that is absorbed. Only the main shares of the kinetic energy are given. A line with no motion named may still stretch bonds.", "The values leave out spin–orbit coupling.", "The remaining notes are on the crystal's structure and ground state.", "In our tests on compounds of Rh, Ir, Pd, Pt or Au with oxygen or a halogen, the gap in r²SCAN was typically 30 to 50% narrower than HSE06's, which may itself be too wide."], "caution": "Some of these results are doubtful; see the notes after them.", "structure": {"cell": {"a": 9.317, "c": 11.209}, "sites": [["Ca", "6a", 0, 0, 0.25], ["Ca", "18e", 0.3635, 0, 0.25], ["Pt", "6b", 0, 0, 0], ["O", "36f", 0.0334, 0.1923, 0.3951]], "relaxed_in": "r²SCAN", "starting_structure": "a measured one from the Crystallography Open Database"}, "values": {"infrared_active_lines": 17, "strongest_line_cm-1": 406, "its_intensity_km_per_mol": 1314, "total_intensity_km_per_mol": 7079, "highest_polar_longitudinal_frequency_cm-1": 647, "lines": [{"frequency_cm-1": 113, "symmetry": "Eg", "relative_intensity": null, "raman_active": true, "kinetic_energy": "Ca 70%, O 30%"}, {"frequency_cm-1": 123, "symmetry": "Eu (⊥ c)", "relative_intensity": 4, "raman_active": false, "kinetic_energy": "Pt 74%, O 20%", "motion": "shifts PtO₆ groups"}, {"frequency_cm-1": 148, "symmetry": "Eu (⊥ c)", "relative_intensity": 44, "raman_active": false, "kinetic_energy": "Ca 72%, Pt 17%"}, {"frequency_cm-1": 151, "symmetry": "A2g", "relative_intensity": null, "raman_active": false, "kinetic_energy": "O 51%, Ca 49%"}, {"frequency_cm-1": 154, "symmetry": "A1g", "relative_intensity": null, "raman_active": true, "kinetic_energy": "Ca 99%"}, {"frequency_cm-1": 157, "symmetry": "A1u", "relative_intensity": null, "raman_active": false, "kinetic_energy": "Pt 79%, O 18%", "motion": "shifts PtO₆ groups"}, {"frequency_cm-1": 158, "symmetry": "A2u (∥ c)", "relative_intensity": 24, "raman_active": false, "kinetic_energy": "Ca 70%, Pt 22%"}, {"frequency_cm-1": 167, "symmetry": "Eg", "relative_intensity": null, "raman_active": true, "kinetic_energy": "Ca 95%"}, {"frequency_cm-1": 174, "symmetry": "Eu (⊥ c)", "relative_intensity": 15, "raman_active": false, "kinetic_energy": "Ca 84%"}, {"frequency_cm-1": 176, "symmetry": "A2u (∥ c)", "relative_intensity": 5, "raman_active": false, "kinetic_energy": "Ca 83%, O 16%"}, {"frequency_cm-1": 185, "symmetry": "A2g", "relative_intensity": null, "raman_active": false, "kinetic_energy": "O 51%, Ca 49%"}, {"frequency_cm-1": 213, "symmetry": "A1u", "relative_intensity": null, "raman_active": false, "kinetic_energy": "Ca 88%"}, {"frequency_cm-1": 216, "symmetry": "Eg", "relative_intensity": null, "raman_active": true, "kinetic_energy": "Ca 74%, O 26%"}, {"frequency_cm-1": 219, "symmetry": "A1g", "relative_intensity": null, "raman_active": true, "kinetic_energy": "O 99%", "motion": "turns PtO₆ groups"}, {"frequency_cm-1": 237, "symmetry": "A2g", "relative_intensity": null, "raman_active": false, "kinetic_energy": "Ca 90%"}, {"frequency_cm-1": 239, "symmetry": "Eu (⊥ c)", "relative_intensity": 58, "raman_active": false, "kinetic_energy": "Ca 90%"}, {"frequency_cm-1": 248, "symmetry": "Eg", "relative_intensity": null, "raman_active": true, "kinetic_energy": "O 72%, Ca 28%"}, {"frequency_cm-1": 261, "symmetry": "Eu (⊥ c)", "relative_intensity": 0, "raman_active": false, "kinetic_energy": "Ca 90%"}, {"frequency_cm-1": 263, "symmetry": "A2u (∥ c)", "relative_intensity": 0, "raman_active": false, "kinetic_energy": "O 79%, Ca 20%", "motion": "bends PtO₆ groups"}, {"frequency_cm-1": 286, "symmetry": "Eg", "relative_intensity": null, "raman_active": true, "kinetic_energy": "Ca 61%, O 39%"}, {"frequency_cm-1": 303, "symmetry": "Eu (⊥ c)", "relative_intensity": 17, "raman_active": false, "kinetic_energy": "O 81%", "motion": "bends PtO₆ groups"}, {"frequency_cm-1": 307, "symmetry": "A2g", "relative_intensity": null, "raman_active": false, "kinetic_energy": "Ca 57%, O 43%"}, {"frequency_cm-1": 310, "symmetry": "A2u (∥ c)", "relative_intensity": 12, "raman_active": false, "kinetic_energy": "Ca 60%, O 27%"}, {"frequency_cm-1": 312, "symmetry": "Eg", "relative_intensity": null, "raman_active": true, "kinetic_energy": "O 58%, Ca 42%"}, {"frequency_cm-1": 329, "symmetry": "A1u", "relative_intensity": null, "raman_active": false, "kinetic_energy": "O 90%", "motion": "bends PtO₆ groups"}, {"frequency_cm-1": 341, "symmetry": "Eu (⊥ c)", "relative_intensity": 9, "raman_active": false, "kinetic_energy": "O 89%", "motion": "bends PtO₆ groups"}, {"frequency_cm-1": 357, "symmetry": "Eg", "relative_intensity": null, "raman_active": true, "kinetic_energy": "O 78%, Ca 22%"}, {"frequency_cm-1": 373, "symmetry": "Eg", "relative_intensity": null, "raman_active": true, "kinetic_energy": "O 92%", "motion": "bends PtO₆ groups"}, {"frequency_cm-1": 377, "symmetry": "Eu (⊥ c)", "relative_intensity": 2, "raman_active": false, "kinetic_energy": "O 98%", "motion": "bends PtO₆ groups"}, {"frequency_cm-1": 406, "symmetry": "A2u (∥ c)", "relative_intensity": 100, "raman_active": false, "kinetic_energy": "O 69%, Ca 27%", "motion": "bends PtO₆ groups"}, {"frequency_cm-1": 416, "symmetry": "Eu (⊥ c)", "relative_intensity": 23, "raman_active": false, "kinetic_energy": "O 92%", "motion": "bends PtO₆ groups"}, {"frequency_cm-1": 417, "symmetry": "A2g", "relative_intensity": null, "raman_active": false, "kinetic_energy": "Ca 55%, O 45%"}, {"frequency_cm-1": 432, "symmetry": "A1g", "relative_intensity": null, "raman_active": true, "kinetic_energy": "O 100%", "motion": "bends PtO₆ groups"}, {"frequency_cm-1": 470, "symmetry": "A1u", "relative_intensity": null, "raman_active": false, "kinetic_energy": "O 92%", "motion": "bends PtO₆ groups"}, {"frequency_cm-1": 504, "symmetry": "A2u (∥ c)", "relative_intensity": 64, "raman_active": false, "kinetic_energy": "O 80%", "motion": "stretches Pt–O antisymmetrically"}, {"frequency_cm-1": 515, "symmetry": "Eu (⊥ c)", "relative_intensity": 93, "raman_active": false, "kinetic_energy": "O 85%", "motion": "stretches Pt–O antisymmetrically"}, {"frequency_cm-1": 550, "symmetry": "A1u", "relative_intensity": null, "raman_active": false, "kinetic_energy": "O 91%", "motion": "stretches Pt–O antisymmetrically"}, {"frequency_cm-1": 564, "symmetry": "Eu (⊥ c)", "relative_intensity": 69, "raman_active": false, "kinetic_energy": "O 88%", "motion": "stretches Pt–O antisymmetrically"}, {"frequency_cm-1": 597, "symmetry": "Eg", "relative_intensity": null, "raman_active": true, "kinetic_energy": "O 100%", "motion": "stretches Pt–O antisymmetrically"}, {"frequency_cm-1": 611, "symmetry": "Eg", "relative_intensity": null, "raman_active": true, "kinetic_energy": "O 99%", "motion": "stretches Pt–O antisymmetrically"}, {"frequency_cm-1": 618, "symmetry": "A2g", "relative_intensity": null, "raman_active": false, "kinetic_energy": "O 99%", "motion": "stretches Pt–O symmetrically"}, {"frequency_cm-1": 628, "symmetry": "A1g", "relative_intensity": null, "raman_active": true, "kinetic_energy": "O 100%", "motion": "stretches Pt–O symmetrically"}]}, "ground_state": {"method": "r²SCAN", "program": "dft", "energy_above_hull_meV_per_atom": 5, "magnetic_order": "none"}, "notes_on_the_results": {"notes": ["The second strongest line, at 515 cm⁻¹, is 93% as strong as the strongest, so a small error could make them change places.", "The Born charges, as means over directions and each element's atoms, are 2.53 for Ca, 2.02 for Pt and −2.02 for O."]}, "run_times": {"this_property": ["r²SCAN DFPT Γ-point phonons, permittivity and Born charges with their ground state (22 atoms, 54 k-points, 54-point k-mesh for the density and further k-points of its own for the field's response): 52 s on 16 vCPUs (AMD EPYC)."]}}